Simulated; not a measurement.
{"formula": "C14H30CuN8O2S2", "space_group": "P-1", "property": "refractive index and optical absorption", "method": {"name": "r²SCAN+rVV10 by independent particles, moved to HSE06's gap, without excitons, local fields, phonons or spin–orbit coupling", "program": "dft", "known_error": "We have no test on magnets, and in our tests on 54 other crystals with direct gaps over 1.2 eV, it missed the refractive index measured below the gap by 3% on average."}, "notes": ["In a magnet one shift for all transitions is crude, and those within an ion's own shell, which colour many such crystals, are missing. Local fields, which are strong in a molecule or a molecular ion, would lower the index most along its bonds, and can halve the birefringence, though they hardly changed a carbonate's.", "The onsets share the error of HSE06's gap. In our tests on nine magnetic oxides of copper, HSE06's gap was always wider than the measured one, by 1.4 eV on average.", "The remaining notes are on the crystal's structure and ground state.", "Without a U, the gap in r²SCAN+rVV10 of a compound with moments on an open d shell can be several times too narrow.", "r²SCAN+rVV10 can choose the wrong magnetic order, or give one to a crystal that really has none."], "caution": "The crystal's structure or ground state is in some doubt; see the notes after the results.", "structure": {"cell": {"a": 6.943, "b": 9.193, "c": 9.402, "alpha": 112.72, "beta": 106.79, "gamma": 103.03}, "sites": [["Cu", "1a", 0, 0, 0], ["C", "2i", 0.0252, 0.04, 0.3355], ["C", "2i", 0.026, 0.7703, 0.1497], ["C", "2i", 0.0324, 0.2848, 0.2812], ["C", "2i", 0.0303, 0.6793, 0.8664], ["C", "2i", 0.2904, 0.2207, 0.7829], ["C", "2i", 0.3527, 0.391, 0.7832], ["C", "2i", 0.4312, 0.7823, 0.6078], ["O", "2i", 0.4224, 0.5426, 0.1771], ["N", "2i", 0.0559, 0.2303, 0.0154], ["N", "2i", 0.055, 0.9024, 0.79], ["N", "2i", 0.0579, 0.1418, 0.7353], ["N", "2i", 0.36, 0.7131, 0.4589], ["H", "2i", 0.0186, 0.3618, 0.8756], ["H", "2i", 0.0358, 0.4579, 0.1795], ["H", "2i", 0.0217, 0.9046, 0.5601], ["H", "2i", 0.032, 0.6544, 0.6283], ["H", "2i", 0.2025, 0.089, 0.3848], ["H", "2i", 0.2033, 0.8318, 0.2078], ["H", "2i", 0.2096, 0.3334, 0.3478], ["H", "2i", 0.2075, 0.7287, 0.9336], ["H", "2i", 0.221, 0.2977, 0.0733], ["H", "2i", 0.2204, 0.9388, 0.828], ["H", "2i", 0.2528, 0.3748, 0.6597], ["H", "2i", 0.3245, 0.4847, 0.8806], ["H", "2i", 0.3303, 0.1324, 0.6893], ["H", "2i", 0.3943, 0.2402, 0.9075], ["H", "2i", 0.3999, 0.6085, 0.278], ["S", "2i", 0.4679, 0.1195, 0.1845]], "relaxed_in": "r²SCAN+rVV10", "starting_structure": "a measured one from the Crystallography Open Database"}, "values": {"refractive_index_at_long_wavelengths": 1.68, "electronic_permittivity": 2.83, "refractive_index_at_589_nm": 1.7, "refractive_index_at_589_nm_by_polarisation": {"at 4° from b": 1.63, "at 11° from a": 1.64, "nearly perpendicular to the ab plane": 1.83}, "birefringence_at_long_wavelengths": 0.183, "birefringence_at_589_nm": 0.198, "abbe_number": 42, "onset_of_direct_absorption_at_1_per_μm_eV": 3.8, "onset_above_band_gap_eV": 0.33, "onset_of_direct_absorption_at_10_per_μm_eV": 5.69, "direct_absorption_at_589_nm_per_μm": 0, "efficiency_of_an_ideal_solar_cell_0.5_μm_thick_by_direct_absorption_percent": 0.2}, "ground_state": {"method": "r²SCAN+rVV10", "program": "dft", "energy_above_hull_meV_per_atom": 180, "magnetic_order": "ferromagnetic", "kind_of_order_is_decided_in_this_method": false}, "notes_on_the_results": {"notes": ["Every transition is moved up by 1.71 eV, which makes the least direct gap 3.70 eV, as in HSE06. The band gap in HSE06 is 3.47 eV, and without a phonon or the flip of a spin nothing is absorbed between the two.", "The transition across r²SCAN+rVV10's least direct gap, at Γ, is forbidden or nearly so: its Kane energy 2|p|²/m is under 0.01 eV. The first transition at that point whose mean Kane energy is 1 eV or more lies 1.92 eV higher.", "Some polarisation reaches 1 per μm at 3.76 eV, and each has done so by 6.49 eV. But they don't all reach it at once until 6.99 eV.", "Up to 11 eV, the mean ε₂, smoothed by 0.1 eV, has peaks of 0.15 at 4.4 eV, 1.6 at 6.8 eV and 3.7 at 7.3 eV.", "The remaining notes are on the crystal's structure and ground state.", "Its volume ends 6% smaller than in the measured structure from which it began. The calculation leaves out thermal and zero-point expansion.", "The magnetic order is undecided, since the lowest states are too close to rank with confidence.", "The gap depends on the order: in r²SCAN+rVV10 and on the same k-points, another state, with opposed spins and no net moment, has a gap that is 0.11 eV wider."]}, "run_times": {"this_property": ["HSE06 single point with band energies (57 atoms, 18 k-points, bands at 6 k-points, spin-polarised): 62 s on 16 vCPUs (AMD EPYC).", "r²SCAN+rVV10 single point with independent-particle optics (57 atoms, 96 k-points, 48-point k-mesh for the optics, 212 bands, k·p interpolation between the k-points, spin-polarised): 2.1 min on 16 vCPUs (AMD EPYC).", "r²SCAN+rVV10 single point with independent-particle optics (57 atoms, 96 k-points, 1 k-point for the optics, 72 empty bands, spin-polarised): 2.0 min on 16 vCPUs (AMD EPYC).", "Together these used 82 vCPU-minutes."]}}